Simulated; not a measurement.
{"formula": "Sr11Ca4", "space_group": "P4_2/mnm", "property": "Bader charges", "method": {"name": "r²SCAN, with Bader's analysis of the density", "program": "our DFT code", "known_error": "In our tests on over 100 crystals, our DFT code's and VASP's mean charges of an element differed by 0.01 e in the median, and by about 0.3 e at most, in perchlorates, where our DFT code's match a calculation with all the electrons."}, "notes": ["A Bader charge is not an oxidation state: in a salt it's usually smaller, and in an alloy it also counts how the atoms share the space.", "Our own script averages the atoms' charges, and gives any maximum of the density on a bond between two like atoms of a non-metal or metalloid to those atoms."], "caution": "Some of these results are doubtful; see the notes after them.", "structure": {"cell": {"a": 14.484, "c": 7.681}, "sites": [["Sr", "2a", 0, 0, 0], ["Sr", "4f", 0.3943, 0.3943, 0], ["Sr", "8i", 0.0637, 0.7315, 0], ["Sr", "8j", 0.185, 0.185, 0.25], ["Ca", "8i", 0.1284, 0.4652, 0]], "relaxed_in": "r²SCAN", "starting_structure": "a calculated one from the Alexandria database"}, "values": {"mean_charges_e": null}, "ground_state": {"method": "r²SCAN", "program": "our DFT code", "energy_above_hull_meV_per_atom": 59, "magnetic_order": "ferrimagnetic", "kind_of_order_is_decided_in_this_method": false}, "notes_on_the_results": {"notes": ["A run for this analysis departs from the ground state's: a moment differs by 0.34 μB. So one of the two isn't converged, or they are in different states. For that reason its figures, which follow, don't count as the crystal's values.", "Bader charges, in e, as each element's mean: Ca −0.66.", "The density has maxima away from the nuclei, whose 1.15 electrons per formula unit belong to no atom.", "Some are so faint that a small change of the density could remove them. Sr has +0.34 e with them and about +0.24 without, so its charge is not settled.", "The atoms' regions have mean volumes, in Å³, of: Sr 47.0 and Ca 66.0. They leave out 3% of the cell, where the density is under 0.001 electrons per bohr³ or belongs to no atom.", "The remaining notes are on the crystal's structure and ground state.", "The magnetic order is undecided, since a rougher run with opposed spins, which are slight within the atomic spheres, ended near or below parallel spins and wasn't followed up. DFT often gives a metal weak moments that the real one lacks, so this one's may not be real."]}, "run_times": {"this_property": ["Our DFT code, r²SCAN single point with Bader charges, 2 runs (30 atoms, 72 k-points, spin-polarised): 18 to 25 min each on 16 vCPUs (Intel Xeon)."]}}